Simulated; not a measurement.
{"material": "amorphous Zr₈₃Hf₁₀Al₇ oxide", "nominal_atomic_percent": {"Al": 2.36, "Hf": 3.37, "O": 66.27, "Zr": 27.99}, "how_its_cells_were_made": "The learned potential PET-MAD-S 1.6 cooled 6 melts of about 99 atoms (starting temperature 3700 to 4300 K) at 82 to 280 K/ps, with its pressure corrected to DFT's, to 45% of their starting temperature, and then to 300 K in a few ps. VASP, in r²SCAN+rVV10 without spin, then relaxed each glass's atoms and volume at 0 K. Springs kept the hot anions from pairing. So fast a quench leaves more disorder than a real glass has, and the composition may really crystallise or unmix.", "cell": "Number 6 of 6. One cell's values scatter about the glass's.", "atoms_in_the_cell": {"Al": 2, "Hf": 3, "O": 65, "Zr": 28}, "structure": {"method": "A learned potential's quench, last relaxed in r²SCAN+rVV10 by our DFT code.", "cubic_cell_side_angstrom": 10.748, "positions_angstrom": {"Al": [[7.88, 4.8, 3.9], [5.77, 5.66, 1.79]], "Hf": [[5.0, 4.51, 9.5], [3.48, 9.13, 8.57], [5.57, 9.74, 5.3]], "O": [[7.18, 4.75, 2.2], [9.4, 8.07, 5.27], [10.14, 1.65, 5.21], [1.24, 9.92, 4.73], [10.06, 9.68, 10.03], [1.53, 4.98, 2.38], [6.27, 10.33, 0.59], [7.51, 8.94, 9.02], [9.39, 1.12, 8.99], [9.14, 10.44, 3.62], [3.11, 5.42, 9.34], [9.36, 6.43, 0.08], [3.98, 2.75, 9.92], [1.11, 9.44, 1.95], [1.81, 7.28, 4.66], [4.15, 2.02, 5.54], [10.02, 7.37, 2.49], [0.22, 2.79, 3.13], [3.41, 7.4, 7.63], [6.24, 3.87, 8.0], [10.02, 9.48, 7.28], [3.72, 3.81, 7.62], [1.73, 1.52, 7.37], [9.45, 3.76, 1.09], [6.72, 0.93, 9.27], [3.87, 10.43, 4.31], [6.59, 4.6, 5.15], [1.27, 3.5, 0.1], [1.73, 9.33, 9.77], [6.56, 3.17, 10.49], [8.66, 6.8, 8.12], [3.56, 3.54, 3.21], [4.94, 5.86, 3.29], [6.38, 8.0, 6.3], [3.37, 1.51, 1.42], [4.1, 8.1, 10.38], [6.49, 9.03, 3.34], [0.71, 1.16, 1.46], [1.85, 9.63, 7.22], [9.42, 4.39, 6.38], [1.66, 4.63, 5.3], [1.08, 4.31, 8.08], [4.51, 5.14, 0.72], [3.86, 0.04, 9.89], [1.23, 1.23, 9.82], [8.04, 2.85, 3.69], [8.7, 1.3, 0.81], [4.38, 8.09, 4.61], [8.49, 8.9, 1.06], [6.26, 6.03, 9.45], [6.41, 7.15, 1.11], [4.15, 5.37, 5.71], [5.81, 1.89, 1.93], [2.17, 1.38, 3.88], [4.33, 10.21, 6.91], [7.51, 10.21, 6.03], [7.54, 6.63, 3.98], [9.66, 4.99, 3.67], [9.28, 3.68, 9.17], [1.01, 6.73, 0.43], [0.68, 6.69, 7.23], [3.1, 7.17, 2.3], [6.12, 0.81, 4.31], [3.71, 9.75, 1.88], [7.25, 2.18, 6.54]], "Zr": [[10.37, 5.45, 1.71], [5.31, 3.49, 6.26], [10.57, 8.35, 0.72], [8.14, 10.45, 10.32], [2.7, 8.79, 3.51], [4.35, 1.57, 3.42], [0.23, 0.68, 3.49], [3.02, 6.58, 0.29], [0.54, 8.28, 5.98], [5.48, 8.88, 1.56], [7.6, 2.84, 1.66], [2.23, 2.89, 8.89], [8.49, 8.41, 3.37], [5.22, 1.39, 10.73], [7.67, 7.16, 10.07], [8.04, 1.15, 4.96], [0.45, 10.56, 8.51], [5.75, 6.57, 5.01], [2.68, 0.48, 5.92], [7.69, 2.51, 8.5], [2.94, 5.52, 3.79], [9.98, 5.25, 8.0], [10.67, 3.72, 4.93], [2.58, 5.63, 7.2], [1.92, 2.94, 2.03], [8.2, 8.55, 7.07], [2.27, 10.68, 0.6], [10.27, 2.32, 10.61]]}}, "density": {"method": "The volume that VASP's r²SCAN+rVV10 gave after the learned potential's quench.", "known_error": "It was 4% from the measured density (root mean square) in 45 oxide glasses and dense films.", "g_per_cm3": 5.6}, "thermal_conductivity": {"method": "Calculated by the harmonic theory of Allen and Feldman, in r²SCAN+rVV10 without spin, by our plane-wave PAW DFT code. That relaxed the cell's atoms again at its volume, to 0.003 eV/Å, and found its force constants by perturbation theory, at 500 eV and Γ. They were interpolated to 4×4×4 wavevectors, with the long-ranged forces of the Born charges. A mode's diffusivity sums its couplings to the others by the heat flux, and we gave that sum's delta function a Gaussian's standard deviation of 1.2 meV, which is four spacings of the lower half of the modes. The modes have Bose–Einstein statistics, and the structure is frozen at every temperature. Anharmonicity, the long free paths of sound waves, any electrons' heat and a film's interfaces are left out.", "known_error": "It usually reads low, and it failed its check on films. For about 55 bulk oxide glasses at room temperature, it gave a median 0.8 of the measured value, and 0.65 to 1.1 for eight in ten. About a quarter of those were measured as diffusivities, which we multiplied by our own heat capacities. For 19 oxide and nitride films the median was 0.8 too, but that range was 0.5 to 1.6, and it predicted the changes between one laboratory's films no better than assuming none. In–Zn and In–Ga–Zn oxides read 0.45 to 0.75, and no oxide of Hf or Zr could be checked. Other temperatures are nearly unchecked, and the cold values can be much lower still, as Si₃N₄'s was at 100 K.", "at_300_k_w_per_m_k": 1.03, "along_x_y_and_z_at_300_k_w_per_m_k": [1.03, 1.05, 0.995], "by_temperature_w_per_m_k": {"100 K": 0.478, "150 K": 0.689, "200 K": 0.842, "250 K": 0.95, "300 K": 1.03, "400 K": 1.12, "500 K": 1.17, "600 K": 1.2}}, "dielectric_response": {"method": "Perturbation theory in r²SCAN+rVV10 by our DFT code, on a shifted 2×2×2 mesh, with the ions' part from the harmonic modes at Γ. One soft mode can dominate that part in a cell.", "known_error": "These weren't themselves checked against measurements. In 356 oxide cells both constants were a median 2% above those of a method in VASP, whose static constant erred by about 25% against measured oxides. That one was 1.6 to 1.8 times too high for five of nine films with much La or Zr, and only 0.4 to 0.6 of the four highest measured constants, those of Nb₂O₅, SrTa₂O₆, LaLuO₃ and a bismuth borate.", "electronic_dielectric_constant": 4.52, "static_dielectric_constant": 22.9, "mean_born_charges_e": {"Al": 3.13, "Hf": 5.06, "O": -2.56, "Zr": 5.18}}, "notes_on_the_results": {"remarks": ["3 of the 6 melts showed Bragg peaks at first, and ended amorphous only when cooled again, faster."]}, "run_times": ["r²SCAN+rVV10 relaxation, perturbation theory with a field and Allen–Feldman sums in our DFT code (98 atoms): 632 s on 16 vCPUs (AMD EPYC)."]}